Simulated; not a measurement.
{"formula": "Hf7ZrO16", "space_group": "P1", "property": "point defect", "of": {"defect": "Al on Zr's site"}, "method": {"name": "HSE06 supercell at one k-point, with the atoms held where r²SCAN left them after a search in PBEsol, and corrected for its size", "program": "VASP 6.6.1, with our DFT code for the band gap and the permittivities, and pydefect 0.10.1 for the correction", "known_error": "Only two deep acceptors' levels were checked, which were 0.06 and 0.13 eV deeper than measured."}, "notes": ["Charges from +1 to −1 were calculated, in a supercell of 96 atoms whose images lie 10.1 Å apart. There, at one mean-value k-point, away from Γ, VASP relaxed eight defect structures with PBEsol, and then, with r²SCAN, the best at each charge that the defect held. A relaxation stops, often at its first step in the second functional, once it is predicted to gain under 4 meV more in the first or 8 meV in the second, and that gain is counted. One that runs out of steps may have up to 50 meV left. The size correction (after Kumagai and Oba) uses a static permittivity of 20 to 24 by axis.", "This Al has no valence electron left to give once the defect's charge is −1, so at +1 the further holes are on the host's atoms, some of which may have formed a new bond. Only the nearest neighbours are listed, so longer bonds may be left out.", "The remaining notes are on the crystal's structure and ground state.", "The gap in r²SCAN is typically 20 to 30% too narrow, by our tests."], "caution": "Some of these results are doubtful; see the notes after them.", "structure": {"cell": {"a": 7.137, "b": 7.146, "c": 7.276, "alpha": 119.25, "beta": 119.16, "gamma": 90.33}, "sites": [["Hf", "1a", 0, 0, 0], ["Hf", "1a", 0.0167, 0.0165, 0.4999], ["Hf", "1a", 0.0326, 0.5323, 0.5653], ["Hf", "1a", 0.0493, 0.5493, 0.065], ["Hf", "1a", 0.4997, 0.4991, 0.0001], ["Hf", "1a", 0.5324, 0.0313, 0.5646], ["Hf", "1a", 0.5497, 0.0486, 0.0646], ["Zr", "1a", 0.5174, 0.5161, 0.5013], ["O", "1a", 0.0004, 0.8604, 0.6645], ["O", "1a", 0.1216, 0.3709, 0.7642], ["O", "1a", 0.1782, 0.928, 0.3012], ["O", "1a", 0.1861, 0.5481, 0.398], ["O", "1a", 0.3207, 0.1787, 0.1639], ["O", "1a", 0.3693, 0.7268, 0.8975], ["O", "1a", 0.389, 0.1384, 0.8005], ["O", "1a", 0.4096, 0.6602, 0.2634], ["O", "1a", 0.5011, 0.359, 0.6654], ["O", "1a", 0.6224, 0.8726, 0.7653], ["O", "1a", 0.6784, 0.4272, 0.2992], ["O", "1a", 0.6877, 0.0481, 0.3991], ["O", "1a", 0.8202, 0.6811, 0.1643], ["O", "1a", 0.8688, 0.2279, 0.8988], ["O", "1a", 0.8918, 0.6402, 0.802], ["O", "1a", 0.9104, 0.1598, 0.2646]], "relaxed_in": "r²SCAN", "starting_structure": "an ordered model of a disordered alloy, made by putting other elements into a structure from the Materials Project or the Crystallography Open Database and relaxing it with the learned potential PET-OMat"}, "values": {"host_band_gap_eV": 5.91, "stable_charges": [1, -1], "transition_levels": [{"charges": "+1/-1", "above_valence_band_eV": 1.24, "below_conduction_band_eV": 4.67}]}, "ground_state": {"method": "r²SCAN", "program": "our DFT code", "energy_above_hull_meV_per_atom": 20, "magnetic_order": "none"}, "notes_on_the_results": {"notes": ["VASP then ran HSE06 on three of the defect's structures and on the perfect cell, with the atoms held. Those are the states that were stable in r²SCAN or might become so, and the hybrid hasn't tested any other charge. The valence-band top is the perfect cell's highest level, moved by r²SCAN's step from its k-point to the true top, and the gap of 5.9 eV is HSE06's by our DFT code. These values leave out spin–orbit coupling, which narrows the ground state's gap by 0.04 eV.", "As the Fermi level rises through the gap, the defect's charge goes from +1 to −1. (+1/−1) lies 1.24 eV above the valence-band top and 4.67 eV below the conduction-band bottom. It takes more than one electron at once (negative U), and there the charge 0 lies 0.29 eV higher.", "Counting from the valence-band top, the study from r²SCAN's energies, in the same gap, has (+1/−1) at 1.09 eV.", "At a charge of −1, it has 6 O at 1.91 to 2.15 Å, where Zr had 7 O at 2.04 to 2.26 Å, and lies 0.3 Å off the site. At a charge of +1, it has 6 O at 1.83 to 2.24 Å, where Zr had 7 O at 2.04 to 2.26 Å, and lies 0.4 Å off the site, and one O atom has moved 1.0 Å off its site.", "At a charge of +1, HSE06 leaves a force of 1.1 eV/Å, net of any in the perfect cell, on an atom, so that state might gain up to some tenths of an eV by relaxing.", "HSE06 often makes so wide a gap too narrow, by a few tenths of an eV or, in the widest, by over 2 eV, so levels may lie further from one edge or both than is given, and one just inside the true gap may be missed."]}, "run_times": {"this_property": ["Our DFT code, r²SCAN single point (24 atoms, 48 k-points): 9 s on 16 vCPUs (AMD EPYC).", "Our DFT code, HSE06 single point with band energies (24 atoms, 3×3×3 k-mesh, bands at 3 k-points): 2.9 min on 16 vCPUs (AMD EPYC).", "Our DFT code, r²SCAN single point with band energies (24 atoms, 4×4×4 k-mesh, bands at 4 k-points): 17 s on 16 vCPUs (AMD EPYC).", "Our DFT code, r²SCAN DFPT Γ-point phonons, permittivity and Born charges with their ground state (24 atoms, 48 k-points, 48-point k-mesh for the density and further k-points of its own for the field's response): 2.4 min on 16 vCPUs (AMD EPYC).", "pydefect, finite-size charge corrections, 9 runs: 2 to 3 s each on 4 vCPUs, summing to 19 s.", "Its runs, timed or not, include those on the perfect crystal, and the semilocal search for the defect's structures."]}}